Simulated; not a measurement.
{"title": "an adsorbed RuBr taking Br from the terrace, and leaving as RuBr₂, on RuAl(110) with 4 Br on the cell's terrace", "sort": "a metal adatom's uptake of a ligand, and its desorption", "process": "chemical etching, by neutral molecules or atoms in a vacuum, with no ions, light or solvent", "equation": "*RuBr + *Br → RuBr₂(g)", "notation": "A star marks an atom or group that is bound to the metal, and (g) one molecule in the gas. The adatom is written with every ligand that touches it, whether or not that also touches the terrace.", "surface": "RuAl(110), with one Ru adatom as *RuBr, and 4 further Br on the terrace in each cell (4.0 per nm²). A learned potential relaxed 240 arrangements, and DFT 3 of the lowest that have just those ligands on the adatom, a further Br near it and a whole terrace. The lowest that kept those ligands and the terrace in DFT began the search for paths. But the energies count from a form that r²SCAN+rVV10 puts about 0.10 eV lower. It came from a later check, which compared the minima that DFT had already met with any new ones that a learned potential proposed and DFT relaxed, with the further Br at any distance. Another may be lower still.", "series": [{"series": "A metal's adatom takes a ligand from the terrace and desorbs (the element that it takes: Br; the atoms of that element that it already has: 1; its other ligands, which are O atoms: 0; the atoms of that element on the cell's terrace: 4)", "what_changes": "the metal and its face", "here": "Ru on RuAl(110)"}, {"series": "A metal's adatom takes a ligand from the terrace and desorbs (the metal and its face: Ru on RuAl(110); the atoms of that element that it already has: 1; its other ligands, which are O atoms: 0; the atoms of that element on the cell's terrace: 4)", "what_changes": "the element that it takes", "here": "Br"}, {"series": "A metal's adatom takes a ligand from the terrace and desorbs (the metal and its face: Ru on RuAl(110); the element that it takes: Br; its other ligands, which are O atoms: 0; the atoms of that element on the cell's terrace: 4)", "what_changes": "the atoms of that element that it already has", "here": 1}, {"series": "A metal's adatom takes a ligand from the terrace and desorbs (the metal and its face: Ru on RuAl(110); the element that it takes: Br; the atoms of that element that it already has: 1; its other ligands, which are O atoms: 0)", "what_changes": "the atoms of that element on the cell's terrace", "here": 4}], "method": {"slab": "The slab was cut from the bulk crystal, with 4 atomic layers. The lowest 2 are held at the bulk's places. For this record DFT relaxed all but the 32 held atoms of the slab's 70 (Al₃₂Ru₃₃Br₅), in a periodic cell of 11.91 by 10.31 Å at 125° (1.00 nm²) that is 22.5 Å high.", "dft": "Plane-wave PAW DFT, with a cutoff of 510 eV (around which the plane waves fade out), a 3×3 mesh of k-points centred on Γ, Gaussian smearing of 0.2 eV and a dipole correction. Each gas is one molecule in a box, at the same cutoff. Structures were converged on r²SCAN+rVV10's own forces, to 0.03 eV/Å unless a doubt says otherwise, by our optimiser, in which a learned potential only chooses the next point. Each energy is then a single point with a search for lower electronic states, magnetic ones included. The values in rev-vdW-DF2 and RPBE are such single points on r²SCAN+rVV10's structures, and not those methods' own minima or saddles. RPBE has no dispersion term, so can put a state that dispersion binds, as it does a large adsorbed molecule, far too high.", "search": "Paths were searched with the potential PET-MAD (PET-MAD-S 1.6, learned from r²SCAN without spin), with D3(BJ) added. From 6 choices of reacting atoms it relaxed 383 poses with the bonds half made, tried to climb from 32 of them to saddles, and drove the bonds from 40 other starts, and found 47 paths, repeats included. The choices were of these sorts: with Br pulled along the terrace; with Br pulled off the terrace. 7 of the lowest paths were then tried in DFT. Each saddle has a negative curvature in DFT, and was followed down on both sides. A lower path, or another reaction altogether, may exist. Beside those counts, a second search from 60 new starts, with another learned potential, offered DFT two further paths. A further search with the first potential set a terrace's Br down all around the group, and pulled it in from 8 places where it came to rest. That gave no path, or none that looked clearly better, for DFT to follow. The path from those searches leaves out a move of over 1 Å on the terrace. So a learned potential tried 287 hops, turns and uptakes, in search of a whole route, with any minima that the terrace's symmetry or an exchange of like atoms relates taken as one. DFT sized 2 routes, by a few steps of relaxation at new minima, and across the proposed modes of new saddles. The record gives the best that DFT then followed, with each saddle converged and followed down on both sides. Not every saddle's vibrations were calculated, and at those without, only a few directions were tested for a second negative curvature.", "zero_point_terms": "They are harmonic, from the vibrations of 10 atoms at and around the reacting bonds, with all the others held.", "warnings": "The optimiser's points go through the program's interface for dynamics, which can warn of a trajectory's energy whenever the search jumps to an unrelated structure. A real change of electronic state at a given structure shows against its single point, and is then listed as a doubt."}, "known_errors": ["This sort of step hasn't been checked against measurements. In a related check of 14 measured bonds of H, O, Cl and I atoms to metals, r²SCAN+rVV10 overbound by a mean 12% (28% in the four with a halogen), where RPBE erred by 5%.", "In 25 such steps whose site and path were searched again, from other seeds and harder, the barrier moved by a mean 0.09 eV (16%). It fell by 0.1 to 0.2 eV in four, and rose by 0.1 to 0.5 eV in six. ", "Energies are electronic ones, extrapolated to no smearing, with no zero-point, thermal or entropy terms and no spin–orbit coupling. They hold for this slab and coverage, and the slab's size wasn't varied for this case.", "The adatom stands for one that a step edge, an ion or earlier etching has supplied, and the cost of making it isn't included. Real metals often etch through a thicker reacted layer, or as dimers and trimers, which weren't calculated."], "doubts": ["The leaving molecule has an open shell, for which semilocal DFT without spin–orbit coupling is less sure. That bears only on the energies to the gas.", "Some of these results are doubtful; see the notes after them."], "reacting_bonds": {"mechanism_searched": "The adatom binds one more Br, which may also stay bound to the terrace. The path ends at the adsorbed RuBr₂, if that has a minimum, and the desorption is then given only as an energy.", "bonds_to_form": ["Ru65–Br68"], "bonds_free_to_break_or_stay": ["Ru52–Br68", "Al57–Br68", "Al63–Br68"]}, "outcome": "Three saddles were found on the path. The step's largest rise is from the surface before the step to the products apart. At the path's end the new ligand is on 1 terrace atom.", "values": [{"quantity": "barrier", "definition": "The energy of saddle 3 less that of the surface before the step. It's the path's largest rise from a minimum to a later saddle.", "eV": {"r²SCAN+rVV10": 0.71, "rev-vdW-DF2": 0.61, "RPBE": 0.58}, "agreement": "The slab's 2 methods with dispersion span 0.10 eV, or 14% of r²SCAN+rVV10's value.", "zero_point_term_to_add_eV": {"r²SCAN+rVV10": -0.01}}, {"quantity": "reverse barrier", "definition": "The energy of saddle 3 less that of the path's end. It's the largest such rise on the way back from the path's end, from a minimum that has the new bond, and before any clearly lower one that lacks it.", "eV": {"r²SCAN+rVV10": 0.57, "rev-vdW-DF2": 0.6, "RPBE": 0.47}, "agreement": "The slab's 2 methods with dispersion span 0.03 eV, or 5% of r²SCAN+rVV10's value.", "zero_point_term_to_add_eV": {"r²SCAN+rVV10": -0.02}}, {"quantity": "largest rise", "definition": "Each method's own largest rise from one state to a later one, between the reactants and the products, among the states that it calculated. In r²SCAN+rVV10 it's from the surface before the step to the products apart.", "eV": {"r²SCAN+rVV10": 4.92, "rev-vdW-DF2": 5.13, "RPBE": 3.45}, "agreement": "The slab's 2 methods with dispersion span 0.21 eV, or 4% of r²SCAN+rVV10's value.", "zero_point_term_to_add_eV": {"r²SCAN+rVV10": -0.04}}, {"quantity": "reaction energy", "definition": "The energy of the products apart less that of the surface before the step. It's negative where the step releases energy. The surface after is the lowest of 6 relaxed forms.", "eV": {"r²SCAN+rVV10": 4.92, "rev-vdW-DF2": 5.13, "RPBE": 3.45}, "agreement": "The slab's 2 methods with dispersion agree on the sign, and span 0.21 eV, or 4% of r²SCAN+rVV10's value. RPBE, without dispersion, has the same sign as r²SCAN+rVV10.", "zero_point_term_to_add_eV": {"r²SCAN+rVV10": -0.04}}, {"quantity": "reaction energy before anything leaves", "definition": "The energy of the path's end less that of the surface before the step. The path's end may not be the adsorbed product's lowest form.", "eV": {"r²SCAN+rVV10": 0.14, "rev-vdW-DF2": 0.01, "RPBE": 0.11}, "agreement": "The slab's 2 methods with dispersion agree on the sign, and span 0.13 eV, or 93% of r²SCAN+rVV10's value. RPBE, without dispersion, has the same sign as r²SCAN+rVV10.", "zero_point_term_to_add_eV": {"r²SCAN+rVV10": 0.01}}, {"quantity": "desorption energy of what leaves", "definition": "The energy of the products apart less that of the path's end. It includes the surface's relaxation afterwards, and no barrier to it was searched for. The path's end may not be the adsorbed product's lowest form.", "eV": {"r²SCAN+rVV10": 4.79, "rev-vdW-DF2": 5.13, "RPBE": 3.34}, "agreement": "The slab's 2 methods with dispersion agree on the sign, and span 0.34 eV, or 7% of r²SCAN+rVV10's value. RPBE, without dispersion, has the same sign as r²SCAN+rVV10.", "zero_point_term_to_add_eV": {"r²SCAN+rVV10": -0.05}}], "rate_constants": {"about": "log₁₀ of rates in s⁻¹ over one saddle at one site, by harmonic transition-state theory. Each takes its method's energies, and r²SCAN+rVV10's quantum vibrations of the atoms that the zero-point terms cover, with those under 50 cm⁻¹ raised to that. The spread is that of the methods with dispersion. It isn't the whole error, since tunnelling, other paths, anharmonic motion and the other atoms' entropy are left out. None is given where a barrier is too low for the theory, or from a molecule that the method binds by under 3kT. They haven't been checked against measurements, and aren't rates of growth or etching.", "tables": [{"of": "From the surface before the step over saddle 3. The products lie above this saddle, so the whole step can be far slower.", "rates": [{"celsius": 25, "log10_per_second": {"r²SCAN+rVV10": 0.8, "rev-vdW-DF2": 2.5, "RPBE": 2.9}, "spread_in_decades": 1.7}, {"celsius": 250, "log10_per_second": {"r²SCAN+rVV10": 6.0, "rev-vdW-DF2": 6.9, "RPBE": 7.2}, "spread_in_decades": 0.9}, {"celsius": 600, "log10_per_second": {"r²SCAN+rVV10": 8.7, "rev-vdW-DF2": 9.3, "RPBE": 9.4}, "spread_in_decades": 0.6}]}, {"of": "Backwards from the path's end over saddle 3.", "rates": [{"celsius": 25, "log10_per_second": {"r²SCAN+rVV10": 3.3, "rev-vdW-DF2": 2.8, "RPBE": 5.1}, "spread_in_decades": 0.5}, {"celsius": 250, "log10_per_second": {"r²SCAN+rVV10": 7.4, "rev-vdW-DF2": 7.2, "RPBE": 8.4}, "spread_in_decades": 0.2}, {"celsius": 600, "log10_per_second": {"r²SCAN+rVV10": 9.7, "rev-vdW-DF2": 9.5, "RPBE": 10.2}, "spread_in_decades": 0.2}]}]}, "notes": ["In the surface after the step the other adsorbed Br atoms are in the lowest arrangement that was relaxed for this record, so the energies to the gas include their rearranging.", "A separate search found no form of the adsorbed product that lies more than 0.05 eV below the path's end in r²SCAN+rVV10.", "In rev-vdW-DF2 the atoms' moments differ much from r²SCAN+rVV10's in the surface before the step, the surface after the step, saddle 1, saddle 2, saddle 3 and the path's end.", "In RPBE the atoms' moments differ much from r²SCAN+rVV10's in the surface before the step, the surface after the step, saddle 1, saddle 2, saddle 3 and the path's end."], "states": {"about": "All of these are r²SCAN+rVV10's, unless a key names another method. An atom's number is its place in the cell, and a bonded neighbour is any atom within about 1.3 times the sum of the covalent radii, which at a saddle can be a mere contact. Energies count from the surface before the step, with any arriving gas far away. An imaginary wavenumber is from DFT's curvature along a direction that the optimiser's model gave, so its size is a lower limit. Atoms' moments are Hirshfeld's. Where a molecule has no bound empty level, its LUMO is a state of its box. A d band's centre is taken from 10 eV below the Fermi level to 5 eV above. The dipole is the whole cell's, and is positive where its positive end is on top.", "in_order": [{"state": "the surface before the step", "is": "a minimum", "energy_eV": 0.0, "lengths_Å": {"Ru65–Br68": 4.6, "Ru52–Br68": 2.59, "Al57–Br68": 4.48, "Al63–Br68": 3.6}, "bonded_neighbours_Å": {"Ru52": "Al57 2.53, Al60 2.56, Al63 2.58, Al42 2.60, Al44 2.61, Al58 2.61, Br68 2.59, Ru54 2.94, Ru36 2.96, Ru50 3.00, Ru37 3.02", "Al57": "Ru52 2.53, Ru54 2.53, Ru36 2.61, Ru38 2.61, Ru49 2.65, Ru51 2.65, Ru65 2.72, Al63 3.01, Al59 3.01, Al44 3.03, Al41 3.09", "Al63": "Ru49 2.52, Ru34 2.52, Ru36 2.52, Ru50 2.55, Ru55 2.56, Ru52 2.58, Al42 2.91, Al61 2.95, Al47 3.00, Al57 3.01", "Ru65": "Ru51 2.33, Ru49 2.33, Br66 2.37, Al64 2.59, Al57 2.72", "Br68": "Al58 2.54, Ru52 2.59, Ru50 2.63"}, "bader_charges_e": {"Ru52": -1.64, "Al57": 1.88, "Al63": 1.86, "Ru65": -0.4, "Br68": -0.52}, "moments_muB": {"cell": 2.73, "Ru52": -0.42, "Al57": 0.0, "Al63": -0.01, "Ru65": 0.72, "Br68": -0.03}, "work_function_eV": 5.2, "d_band_centres_from_the_fermi_level_eV": {"Ru52": -1.38, "Ru65": -1.69}, "cell's_moment_by_method_muB": {"r²SCAN+rVV10": 2.7, "rev-vdW-DF2": 0.0, "RPBE": 0.0}, "dipole_e_Å": -0.2}, {"state": "the path's start", "is": "a minimum", "energy_eV": 0.0, "lengths_Å": {"Ru65–Br68": 4.6, "Ru52–Br68": 2.59, "Al57–Br68": 4.48, "Al63–Br68": 3.6}}, {"state": "saddle 1", "is": "a saddle", "energy_eV": 0.39, "lengths_Å": {"Ru65–Br68": 4.04, "Ru52–Br68": 2.55, "Al57–Br68": 3.34, "Al63–Br68": 2.61}, "angles_deg": {"Ru52–Br68–Ru65": 92, "Al57–Br68–Ru65": 42, "Al63–Br68–Ru65": 70}, "imaginary_wavenumber_per_cm": 43, "bonded_neighbours_Å": {"Ru52": "Al58 2.53, Al60 2.53, Al42 2.57, Al44 2.60, Al57 2.60, Al63 2.63, Br68 2.55, Ru36 2.96, Ru37 2.96, Ru54 2.98, Ru50 2.98", "Al57": "Ru54 2.53, Ru38 2.58, Ru36 2.59, Ru52 2.60, Ru51 2.65, Ru49 2.69, Ru65 2.71, Al59 2.98, Al44 3.03, Al63 3.04, Al41 3.07", "Al63": "Ru49 2.53, Ru55 2.55, Ru36 2.56, Ru34 2.57, Ru50 2.58, Ru52 2.63, Br68 2.61, Al61 2.95, Al42 3.00, Al57 3.04, Al47 3.05", "Ru65": "Ru49 2.30, Ru51 2.35, Br66 2.36, Al64 2.60, Al57 2.71", "Br68": "Ru52 2.55, Al63 2.61"}, "bader_charges_e": {"Ru52": -1.64, "Al57": 1.9, "Al63": 1.99, "Ru65": -0.39, "Br68": -0.55}, "moments_muB": {"cell": 5.72, "Ru52": 0.34, "Al57": -0.01, "Al63": 0.0, "Ru65": 0.64, "Br68": 0.08}, "work_function_eV": 5.34, "dipole_e_Å": -0.28, "other_bonds_since_the_reactants": "Ru50–Br68 and Al58–Br68 parted"}, {"state": "intermediate 1", "is": "a minimum", "energy_eV": 0.31, "lengths_Å": {"Ru65–Br68": 3.57, "Ru52–Br68": 2.57, "Al57–Br68": 2.91, "Al63–Br68": 2.7}, "other_bonds_since_the_reactants": "Ru50–Br68 and Al58–Br68 parted"}, {"state": "saddle 2", "is": "a saddle", "energy_eV": 0.35, "lengths_Å": {"Ru65–Br68": 3.54, "Ru52–Br68": 2.57, "Al57–Br68": 2.92, "Al63–Br68": 2.67}, "angles_deg": {"Ru52–Br68–Ru65": 103, "Al57–Br68–Ru65": 48, "Al63–Br68–Ru65": 80}, "imaginary_wavenumber_per_cm": 16, "bonded_neighbours_Å": {"Ru52": "Al58 2.50, Al60 2.54, Al42 2.58, Al44 2.59, Al57 2.59, Al63 2.59, Br68 2.57, Ru36 2.97, Ru37 2.98, Ru54 3.02, Ru50 3.07", "Al57": "Ru54 2.56, Ru52 2.59, Ru38 2.60, Ru36 2.60, Ru51 2.67, Ru65 2.69, Ru49 2.72, Br68 2.92, Al59 2.98, Al44 3.01, Al63 3.08, Al41 3.09", "Al63": "Ru50 2.55, Ru49 2.58, Ru36 2.58, Ru55 2.59, Ru52 2.59, Ru34 2.60, Br68 2.67, Al61 2.94, Al42 2.98, Al57 3.08, Al47 3.11", "Ru65": "Ru49 2.31, Ru51 2.34, Br66 2.36, Al64 2.58, Al57 2.69", "Br68": "Ru52 2.57, Al63 2.67, Al57 2.92"}, "bader_charges_e": {"Ru52": -1.69, "Al57": 1.95, "Al63": 1.95, "Ru65": -0.4, "Br68": -0.58}, "moments_muB": {"cell": 3.57, "Ru52": -0.05, "Al57": 0.0, "Al63": -0.01, "Ru65": 0.69, "Br68": -0.01}, "work_function_eV": 5.43, "dipole_e_Å": -0.33, "other_bonds_since_the_reactants": "Ru50–Br68, Al58–Br68, Al60–Br70 and Al62–Br67 parted"}, {"state": "intermediate 2", "is": "a minimum", "energy_eV": 0.34, "lengths_Å": {"Ru65–Br68": 3.52, "Ru52–Br68": 2.57, "Al57–Br68": 2.95, "Al63–Br68": 2.67}, "other_bonds_since_the_reactants": "Al59–Br67, Al61–Br70 and Al64–Br69 formed, and Ru50–Br68, Al58–Br68, Al60–Br70, Al61–Br69 and Al62–Br67 parted"}, {"state": "saddle 3", "is": "a saddle", "energy_eV": 0.71, "lengths_Å": {"Ru65–Br68": 2.6, "Ru52–Br68": 2.7, "Al57–Br68": 2.92, "Al63–Br68": 3.04}, "angles_deg": {"Ru52–Br68–Ru65": 104, "Al57–Br68–Ru65": 53, "Al63–Br68–Ru65": 80}, "imaginary_wavenumber_per_cm": 47, "bonded_neighbours_Å": {"Ru52": "Al58 2.52, Al60 2.54, Al57 2.54, Al63 2.58, Al44 2.61, Al42 2.62, Br68 2.70, Ru37 3.02, Ru36 3.03, Ru54 3.04, Ru50 3.08", "Al57": "Ru65 2.46, Ru38 2.48, Ru54 2.53, Ru36 2.54, Ru52 2.54, Ru51 2.70, Ru49 2.78, Al44 2.83, Al59 2.93, Al41 3.01, Al63 3.12, Br68 2.92", "Al63": "Ru34 2.55, Ru50 2.55, Ru36 2.56, Ru52 2.58, Ru49 2.59, Ru55 2.60, Al42 2.89, Al61 2.93, Al47 3.07, Al57 3.12", "Ru65": "Ru49 2.29, Ru51 2.56, Br66 2.43, Br68 2.60, Al57 2.46, Al64 3.15", "Br68": "Ru65 2.60, Ru52 2.70, Al57 2.92"}, "bader_charges_e": {"Ru52": -1.71, "Al57": 2.05, "Al63": 1.88, "Ru65": -0.08, "Br68": -0.46}, "moments_muB": {"cell": 4.09, "Ru52": -0.09, "Al57": 0.0, "Al63": -0.01, "Ru65": 1.08, "Br68": 0.05}, "work_function_eV": 5.37, "dipole_e_Å": -0.29, "other_bonds_since_the_reactants": "Al59–Br67, Al61–Br70 and Al64–Br69 formed, and Ru50–Br68, Al58–Br68, Al60–Br70, Al61–Br69, Al62–Br67 and Al64–Ru65 parted"}, {"state": "the path's end", "is": "a minimum", "energy_eV": 0.14, "lengths_Å": {"Ru65–Br68": 2.46, "Ru52–Br68": 2.67, "Al57–Br68": 3.36, "Al63–Br68": 3.11}, "bonded_neighbours_Å": {"Ru52": "Al60 2.55, Al58 2.55, Al57 2.56, Al63 2.58, Al42 2.61, Al44 2.64, Br68 2.67, Ru36 3.03, Ru37 3.04, Ru50 3.06, Ru54 3.11", "Al57": "Ru65 2.39, Ru38 2.43, Ru54 2.51, Ru36 2.53, Ru52 2.56, Ru51 2.64, Ru49 2.79, Al44 2.77, Al59 2.89, Al41 2.96", "Al63": "Ru34 2.52, Ru50 2.56, Ru36 2.56, Ru52 2.58, Ru49 2.58, Ru55 2.59, Al42 2.89, Al61 2.91, Al47 3.02", "Ru65": "Ru49 2.28, Ru51 2.84, Al57 2.39, Br66 2.43, Br68 2.46", "Br68": "Ru65 2.46, Ru52 2.67"}, "bader_charges_e": {"Ru52": -1.64, "Al57": 2.04, "Al63": 1.9, "Ru65": -0.09, "Br68": -0.43}, "moments_muB": {"cell": 3.46, "Ru52": -0.03, "Al57": -0.01, "Al63": 0.0, "Ru65": 0.76, "Br68": 0.04}, "work_function_eV": 4.87, "dipole_e_Å": -0.02, "other_bonds_since_the_reactants": "Ru51–Br66, Al59–Br67 and Al61–Br70 formed, and Ru50–Br68, Ru51–Ru65, Al58–Br68, Al60–Br70, Al61–Br69, Al62–Br67 and Al64–Ru65 parted"}, {"state": "the surface after the step", "is": "a minimum", "bonded_neighbours_Å": {"Ru52": "Al63 2.56, Al58 2.58, Al60 2.60, Al44 2.61, Al57 2.62, Al42 2.64, Br67 2.58, Ru54 2.97, Ru50 2.99, Ru36 3.01, Ru37 3.04", "Al57": "Ru38 2.54, Ru36 2.54, Ru49 2.55, Ru51 2.55, Ru52 2.62, Ru54 2.62, Al41 2.90, Al44 2.96, Al63 2.98, Al59 2.98", "Al63": "Ru52 2.56, Ru34 2.56, Ru36 2.56, Ru49 2.57, Ru50 2.58, Ru55 2.58, Al42 2.96, Al61 2.97, Al57 2.98, Al47 2.99"}, "bader_charges_e": {"Ru52": -1.59, "Al57": 1.79, "Al63": 1.77}, "moments_muB": {"cell": 1.36, "Ru52": -0.41, "Al57": -0.01, "Al63": 0.0}, "work_function_eV": 4.9, "cell's_moment_by_method_muB": {"r²SCAN+rVV10": 1.4, "rev-vdW-DF2": 0.0, "RPBE": 0.0}, "dipole_e_Å": -0.04}, {"state": "the leaving gas", "is": "a molecule of RuBr₂", "lengths_Å": {"Ru65–Br68": 2.37}, "bonded_neighbours_Å": {"Ru65": "Br68 2.37, Br66 2.37", "Br68": "Ru65 2.37"}, "bader_charges_e": {"Ru65": 0.88, "Br68": -0.44}, "moments_muB": {"molecule": 4.0, "Ru65": 3.36, "Br66": 0.32, "Br68": 0.32}, "homo_lumo_gap_eV": {"r²SCAN+rVV10": 1.35}}]}, "structures": {"about": "Positions in Å of the reacting groups and the atoms that hold them, with the vacuum along +z. The minima and saddles are r²SCAN+rVV10's. The slab is periodic in its plane, so two bonded atoms may be printed a cell apart.", "the path's start": "Ru49 2.87 4.23 12.26; Ru50 0.00 8.40 12.50; Ru51 6.06 4.23 12.26; Ru52 3.00 8.39 12.33; Al57 4.46 6.34 12.39; Al58 7.47 2.13 12.25; Al63 1.46 6.32 12.24; Al64 4.47 2.07 12.34; Ru65 4.46 4.10 13.94; Br66 4.46 3.36 16.19; Br68 1.66 9.19 14.39", "saddle 1": "Ru49 2.85 4.21 12.25; Ru50 -0.01 8.43 12.42; Ru51 6.06 4.21 12.26; Ru52 2.97 8.45 12.30; Al57 4.49 6.34 12.36; Al58 7.46 2.09 12.27; Al63 1.45 6.30 12.32; Al64 4.47 2.08 12.34; Ru65 4.41 4.13 13.94; Br66 4.32 3.40 16.18; Br68 2.22 7.47 14.53", "saddle 2": "Ru49 2.85 4.21 12.24; Ru50 -0.08 8.41 12.28; Ru51 6.08 4.19 12.25; Ru52 2.98 8.44 12.33; Al57 4.51 6.35 12.38; Al58 7.46 2.04 12.29; Al63 1.43 6.36 12.35; Al64 4.44 2.10 12.33; Ru65 4.44 4.14 13.91; Br66 4.43 3.45 16.17; Br68 2.73 7.17 14.55", "saddle 3": "Ru49 2.86 4.23 12.26; Ru50 -0.08 8.45 12.31; Ru51 6.03 4.18 12.32; Ru52 3.00 8.44 12.39; Al57 4.55 6.43 12.22; Al58 7.46 2.05 12.27; Al63 1.43 6.39 12.28; Al64 4.45 2.17 12.28; Ru65 4.21 4.79 14.02; Br66 5.56 3.93 15.84; Br68 3.14 7.05 14.70", "the path's end": "Ru49 2.88 4.27 12.38; Ru50 -0.09 8.45 12.29; Ru51 5.91 4.19 12.43; Ru52 2.97 8.42 12.40; Al57 4.59 6.46 12.16; Al58 7.44 2.08 12.25; Al63 1.41 6.38 12.26; Al64 4.41 2.15 12.21; Ru65 3.92 5.30 14.13; Br66 5.68 3.83 14.94; Br68 2.80 7.37 14.85"}, "notes_on_the_results": {"doubts": ["In r²SCAN+rVV10 this slab is slightly lower with weak magnetic moments, which may be an artefact of the functional.", "Another proposed path, which might be lower, came to nothing in DFT. The path has a hump, at which no saddle was found.", "The program warned of the electronic state or energy of saddle 1 (changed order, unconfirmed state).", "The program warned of the electronic state or energy of intermediate 1 (changed order)."]}, "run_times": ["search for an adatom's site with the learned potential PET-MAD and D3(BJ), 2 runs (70 atoms): 343 to 499 s each on 16 vCPUs (AMD EPYC, Intel Xeon).", "r²SCAN+rVV10 relaxation, with the learned potential PET-MAD choosing the steps, 18 runs (67 to 70 atoms): 173 to 2,589 s each on 16 vCPUs (AMD EPYC 9755, Intel Xeon, Intel Xeon 6975P-C, Intel Xeon Platinum 8175M).", "r²SCAN+rVV10 single point, with a search for lower electronic states, 29 runs (67 to 70 atoms): 517 to 3,217 s each on 16 vCPUs (AMD EPYC, AMD EPYC 9755, Intel Xeon, Intel Xeon 6975P-C, Intel Xeon Platinum 8375C).", "r²SCAN+rVV10 relaxations of a molecule in the DFT code, from several shapes and spins (3 atoms): 2,733 s on 8 vCPUs (Intel Xeon).", "starts for a second search with the learned potential PET-MAD and D3(BJ), 2 runs (70 atoms): 259 to 270 s each on 8 vCPUs (AMD EPYC).", "searches for saddles and their ends with a learned potential, and not DFT, 9 runs (70 atoms): 10 to 130 s each on one shared H100.", "single points on a second search's paths with the learned potential PET-MAD and D3(BJ), 2 runs (70 atoms): 48 to 58 s each on 4 vCPUs (AMD EPYC).", "search for the step's paths with the learned potential PET-MAD and D3(BJ), 2 runs (70 atoms): 1,037 to 1,396 s each on 16 vCPUs (AMD EPYC, Intel Xeon).", "r²SCAN+rVV10 search for saddles and their ends in the DFT code, with the learned potential PET-MAD choosing the steps, 2 runs (70 atoms): 18,071 to 42,018 s each on 16 vCPUs (AMD EPYC, AMD EPYC 9755).", "relaxations with the learned potential PET-MAD and D3(BJ) (67 atoms): 742 s on 8 vCPUs (AMD EPYC).", "r²SCAN+rVV10 relaxation of a molecule in the DFT code, with the learned potential PET-MAD choosing the steps, 2 runs (3 atoms): 45 to 155 s each on 8 vCPUs (AMD EPYC, AMD EPYC 9755).", "r²SCAN+rVV10 single point of a molecule in the DFT code, with a search for lower electronic states, 2 runs (3 atoms): 31 to 38 s each on 8 vCPUs (AMD EPYC, AMD EPYC 9755).", "rev-vdW-DF2 single point of a molecule in the DFT code, with a search for lower electronic states (3 atoms): 25 s on 8 vCPUs (AMD EPYC 9755).", "RPBE single point of a molecule in the DFT code, with a search for lower electronic states (3 atoms): 13 s on 8 vCPUs (AMD EPYC 9755).", "rev-vdW-DF2 single point, with a search for lower electronic states, 3 runs (70 atoms): 247 to 385 s each on 16 vCPUs (AMD EPYC 9755, Intel Xeon 6975P-C).", "RPBE single point, with a search for lower electronic states, 3 runs (70 atoms): 227 to 418 s each on 16 vCPUs (AMD EPYC 9755, Intel Xeon 6975P-C).", "rev-vdW-DF2 single points on 4 structures in the DFT code, with a search for lower electronic states (70 atoms): 1,361 s on 16 vCPUs (Intel Xeon Platinum 8375C).", "RPBE single points on 4 structures in the DFT code, with a search for lower electronic states (70 atoms): 1,269 s on 16 vCPUs (Intel Xeon 6975P-C).", "r²SCAN+rVV10 force constants by finite differences in the DFT code, 9 runs (67 to 70 atoms): 2,245 to 4,868 s each on 16 vCPUs (AMD EPYC 9755, Intel Xeon 6975P-C).", "r²SCAN+rVV10 force constants by finite differences in the DFT code (3 atoms): 164 s on 8 vCPUs (AMD EPYC 9755).", "search for paths from an adatom's other sides with the learned potential PET-MAD and D3(BJ) (70 atoms): 1,207 s on 16 vCPUs (AMD EPYC).", "relaxations with a learned potential, and not DFT (70 atoms): 1 s on one shared H100.", "r²SCAN+rVV10 rough relaxation of a proposed saddle across its mode in the DFT code, with the learned potential PET-MAD choosing the steps, 4 runs (70 atoms): 818 to 1,713 s each on 16 vCPUs (AMD EPYC 9755).", "r²SCAN+rVV10 rough relaxation of a proposed minimum in the DFT code, with the learned potential PET-MAD choosing the steps, 2 runs (70 atoms): 978 to 1,463 s each on 16 vCPUs (AMD EPYC 9755).", "rev-vdW-DF2 single points on 5 structures in the DFT code, with a search for lower electronic states (70 atoms): 1,241 s on 16 vCPUs (Intel Xeon 6975P-C).", "RPBE single points on 5 structures in the DFT code, with a search for lower electronic states (70 atoms): 1,932 s on 16 vCPUs (AMD EPYC 9755)."]}